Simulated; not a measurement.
{"formula": "MgCd3Te4", "space_group": "I-42m", "property": "point defect", "of": {"defect": "Cd on Te's site"}, "method": {"name": "HSE06 supercell at one k-point, with the atoms held where r²SCAN+rVV10 left them after a search in PBEsol, and corrected for its size", "program": "VASP 6.6.1, with our DFT code for the band gap and the permittivities, and pydefect 0.10.1 for the correction", "known_error": "This sort of defect wasn't checked systematically, but donors' levels deeper than 0.1 eV were 0.3 eV from measured ones on average, and anion vacancies' 0.5 eV."}, "notes": ["Charges from +2 to −4 were calculated, in a supercell of 48 atoms whose images lie 12.2 Å apart. There, at one mean-value k-point, away from Γ, VASP relaxed 20 defect structures with PBEsol, and then, with r²SCAN+rVV10, the best at each charge that the defect held. A relaxation stops, often at its first step in the second functional, once it is predicted to gain under 4 meV more in the first or 8 meV in the second, and that gain is counted. One that runs out of steps may have up to 50 meV left. The size correction (after Kumagai and Oba) uses a static permittivity of 9.5.", "Only the nearest neighbours are listed, so longer bonds may be left out.", "The remaining notes are on the crystal's structure and ground state.", "The gap in r²SCAN+rVV10 is typically 20 to 30% too narrow, by our tests.", "With spin–orbit coupling a gap in r²SCAN+rVV10 is usually too narrow, so it needn't be nearer the real one than the gap without."], "structure": {"cell": {"a": 6.497, "c": 12.993}, "sites": [["Mg", "2a", 0, 0, 0], ["Cd", "2b", 0, 0, 0.5], ["Cd", "4d", 0, 0.5, 0.25], ["Te", "8i", 0.2472, 0.2472, 0.1237]], "relaxed_in": "r²SCAN+rVV10", "starting_structure": "a calculated one from the Alexandria database"}, "values": {"host_band_gap_eV": 2.01, "stable_charges": [2, 0], "further_charges_may_be_stable": true, "transition_levels": [{"charges": "+2/0", "above_valence_band_eV": 1.24, "below_conduction_band_eV": 0.77}]}, "ground_state": {"method": "r²SCAN+rVV10", "program": "our DFT code", "energy_above_hull_meV_per_atom": 2, "magnetic_order": "none"}, "notes_on_the_results": {"notes": ["VASP then ran HSE06 on five of the defect's structures and on the perfect cell, with the atoms held. Those are the states that were stable in r²SCAN or might become so, and the hybrid hasn't tested any other charge. The valence-band top is the perfect cell's highest level, moved by r²SCAN's step from its k-point to the true top, and the gap of 2.0 eV is HSE06's by our DFT code. These values leave out spin–orbit coupling, which narrows the ground state's gap by 0.26 eV.", "As the Fermi level rises through the gap, the defect's charge goes from +2 to 0. (+2/0) lies 1.24 eV above the valence-band top and 0.77 eV below the conduction-band bottom. It takes more than one electron at once, but there the charge +1 lies 0.01 eV higher, so near that a negative U isn't shown. No negative state was found to be stable in the gap (though −1 misses by under 0.01 eV).", "Counting from the valence-band top, the study from r²SCAN+rVV10's energies, in the same gap, has (+2/0) at 1.04 eV; (0/−1) at 1.91 eV.", "At a charge of 0, it has 3 Cd at 2.72 to 2.82 Å and 1 Mg at 2.96 Å, where Te had 1 Mg at 2.78 Å and 3 Cd at 2.82 Å, and lies 0.3 Å off the site, and 2 Cd atoms have moved 0.7 to 0.9 Å off their sites. At a charge of +2, it has 3 Cd at 3.07 Å, where Te had 1 Mg at 2.78 Å and 3 Cd at 2.82 Å (of which 1 Mg is now 4.47 Å away), and lies 1.1 Å off the site."]}, "run_times": {"this_property": ["Our DFT code, r²SCAN single point, 2 runs (8 atoms): 9 s (32 k-points) and 12 s (147 k-points) on 4 vCPUs (AMD EPYC).", "Our DFT code, r²SCAN single point with band energies, 3 runs (8 atoms): from 8 s (32 k-points, bands at 10 k-points) to 14 s (32 k-points, bands at 39 k-points) on 4 vCPUs (AMD EPYC), summing to 33 s.", "Our DFT code, HSE06 single point with band energies (8 atoms, 32 k-points, bands at 1 k-point): 45 s on 16 vCPUs (AMD EPYC).", "Our DFT code, r²SCAN DFPT Γ-point phonons, permittivity and Born charges with their ground state (8 atoms, 75 k-points, 7×7×7 k-mesh for the density and further k-points of its own for the field's response): 57 s on 16 vCPUs (AMD EPYC).", "pydefect, finite-size charge corrections, 31 runs: 2 to 4 s each on 4 vCPUs, summing to 78 s.", "Its runs, timed or not, include those on the perfect crystal, and the semilocal search for the defect's structures."]}}